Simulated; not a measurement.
{"formula": "La2O3", "space_group": "Ia-3", "property": "point defect", "of": {"defect": "C on O's site"}, "method": {"name": "HSE06 supercell at one k-point, with the atoms relaxed from where r²SCAN left them after a search in PBEsol, and corrected for its size, with r²SCAN's changes of energy in a larger supercell of 160 atoms", "program": "VASP 6.6.1, with our DFT code for the band gap and the permittivities, and pydefect 0.10.1 for the correction", "known_error": "Only two deep acceptors' levels were checked, which were 0.06 and 0.13 eV deeper than measured; those tests had no larger supercell and no relaxation in the hybrid."}, "notes": ["The remaining notes are on the crystal's structure and ground state.", "The gap in r²SCAN is typically 20 to 30% too narrow, by our tests."], "caution": "Some of these results are doubtful; see the notes after them.", "values": {"host_band_gap_eV": 4.94, "stable_charges": null, "transition_levels": [{"charges": "+4/+1", "above_valence_band_eV": null, "below_conduction_band_eV": null}, {"charges": "+1/-1", "above_valence_band_eV": null, "below_conduction_band_eV": null}, {"charges": "-1/-2", "above_valence_band_eV": 3.73, "below_conduction_band_eV": 1.21}]}, "structure": {"cell": {"a": 11.379}, "sites": [["La", "8a", 0, 0, 0], ["La", "24d", 0.2789, 0, 0.25], ["O", "48e", 0.102, 0.1393, 0.6285]], "relaxed_in": "r²SCAN", "starting_structure": "a calculated one from the Materials Project"}, "ground_state": {"method": "r²SCAN", "program": "our DFT code", "energy_above_hull_meV_per_atom": 0, "magnetic_order": "none"}, "notes_on_the_results": {"notes": ["Charges from +4 to −2 were calculated, in a supercell of 80 atoms whose images lie 11.4 Å apart. There, at one mean-value k-point, away from Γ, VASP relaxed 52 defect structures with PBEsol, and then, with r²SCAN, the best at each charge that the defect held. A relaxation stops, often at its first step in the second functional, once it is predicted to gain under 4 meV more in the first or 8 meV in the second, and that gain is counted. One that runs out of steps may have up to 50 meV left. The size correction (after Kumagai and Oba) uses a static permittivity of 17.3.", "VASP then relaxed the perfect cell and seven of the defect's structures in HSE06, on the same lattice. The perfect cell's atoms moved by up to 0.01 Å, which gained 0.00 eV, and the defect's structures were given the same moves beforehand. The valence-band top is the perfect cell's highest level, moved by r²SCAN's step from its k-point to the true top. The gap of 4.94 eV is HSE06's by our DFT code on r²SCAN's structure, plus the 0.02 eV by which relaxing widened it at the cell's k-point.", "The study in r²SCAN has these doubts. The closed shell at a charge of +2 came out unstable beside a stable open one, from whose structure it wasn't started. So a lower form or spin of it may have been missed, and its energy and levels aren't settled. The closed shell at a charge of 0 came out unstable beside a stable open one, from whose structure it wasn't started. So a lower form or spin of it may have been missed, and its energy and levels aren't settled. That charge may be the lowest in mid-gap, so the energy there isn't settled. The hybrid started only from its structures, so a level beside a charge of +2 and 0 isn't settled here either.", "With r²SCAN, VASP also relaxed the states that are stable or nearly so in a larger supercell, of 160 atoms whose images lie 16.1 Å apart, and corrected them likewise. That changed their energies by +0.14 eV at +4, +0.09 eV at +3, +0.01 eV at +2, −0.05 eV at +1, −0.03 eV at 0, +0.01 eV at −1 and +0.04 eV at −2. HSE06 wasn't run in that cell, and its energies at those charges are given the same changes.", "As the Fermi level rises through the gap, the defect's charge seems to go from +4 to +1, then −1, then −2. (+4/+1) isn't settled, and came out 2.92 eV above the valence-band top and 2.02 eV below the conduction-band bottom. It takes more than one electron at once (negative U), and there the charge +3 lies 0.14 eV higher and +2 lies 0.49 eV higher. (+1/−1) isn't settled, and came out 3.16 eV above the valence-band top and 1.79 eV below the conduction-band bottom. It takes more than one electron at once (negative U), and there the charge 0 lies 0.22 eV higher. (−1/−2) lies 3.73 eV above the valence-band top and 1.21 eV below the conduction-band bottom.", "Counting from the valence-band top, the study from r²SCAN's energies, in HSE06's gap of 4.92 eV on r²SCAN's structure, has (+4/+1) at 2.76 eV; (+1/−1) at 3.04 eV; (−1/−2) at 3.72 eV. Not all of that study's levels are settled.", "At a charge of −2, it has 4 La at 2.38 to 2.47 Å, where O had 4 La at 2.42 to 2.50 Å. At a charge of −1, with one unpaired electron and 60% of the atoms' spin on one C, it has 4 La at 2.39 to 2.62 Å, where O had 4 La at 2.42 to 2.50 Å. At a charge of +1, with one unpaired electron and 57% of the atoms' spin on one C, it has 1 O at 1.40 Å and 1 La at 2.59 Å, where O had 4 La at 2.42 to 2.50 Å (of which 3 La are now 2.67 to 4.44 Å away), and lies 1.9 Å off the site. At a charge of +4, it has 2 O at 1.30 Å, where O had 4 La at 2.42 to 2.50 Å (of which 4 La are now 2.81 to 5.06 Å away), and lies 2.4 Å off the site.", "The defect's own relaxation in HSE06 gained 0.02 eV at +4, 0.02 eV at +3, 0.03 eV at +2, 0.05 eV at +1, 0.03 eV at 0, 0.00 eV at −1 and 0.01 eV at −2.", "The following capture's numbers are only for information, and aren't settled, since one of its two states isn't counted as stable. At a charge of +2 the defect can capture an electron from the conduction-band bottom, which frees 2.51 eV. The atoms then move, by 4.4 amu^½ Å in mass-weighted distance, and give 1.14 eV to phonons, so the emission peaks at 1.38 eV. Of that relaxation, 0.32 eV is the correction for the cell's size, mostly for the ions' polarisation beyond it. The motion and its forces are only those within the cell. By the forces that set off that motion, the phonons' mean energy is 83 meV, and so the Huang–Rhys factor is 14. That makes the band 0.72 eV wide at half its height in the cold, and 0.75 eV at 300 K. The two states' parabolas cross 0.42 eV up, which is the classical barrier to capture without light. Any error in HSE06's gap passes into these energies. This capture is at the level (+2/+1), 2.43 eV above the valence-band top and 2.51 eV below the conduction-band bottom. That isn't among the levels above, since the state at a charge of +2 misses being stable by 0.49 eV where it comes nearest. In that state, it has 1 O at 1.28 Å, where O had 4 La at 2.42 to 2.50 Å (of which 4 La are now 2.75 to 4.33 Å away), and lies 1.7 Å off the site, and one O atom has moved 0.8 Å towards the defect's site.", "Much of the conduction-band bottom lies on La, whose 4f levels r²SCAN misplaces, so the defect's levels are less sure than usual.", "No charge more positive than +4 was calculated, though it may reach one, so a level may be missing. At a charge of +4 it has moved so far that it is really an interstitial beside a vacancy. Only the nearest neighbours are listed, so longer bonds may be left out.", "HSE06 often makes so wide a gap too narrow, by a few tenths of an eV or, in the widest, by over 2 eV, so levels may lie further from one edge or both than is given, and one just inside the true gap may be missed.", "Another form of this crystal is 3 meV per atom lower, so this one may be unstable to a distortion that this supercell can't hold."]}, "run_times": {"this_property": ["Our DFT code, r²SCAN single point (40 atoms, 3×3×3 k-mesh): 14 s on 4 vCPUs (AMD EPYC).", "Our DFT code, HSE06 single point with band energies (40 atoms, 2×2×2 k-mesh, bands at 2 k-points): 3.7 min on 16 vCPUs (AMD EPYC).", "Our DFT code, r²SCAN single point with band energies (40 atoms, 3×3×3 k-mesh, bands at 4 k-points): 11 s on 16 vCPUs (AMD EPYC).", "Our DFT code, r²SCAN DFPT Γ-point phonons, permittivity and Born charges with their ground state (40 atoms, 3×3×3 k-mesh, further k-points of its own for the field's response): 2.3 min on 16 vCPUs (AMD EPYC).", "pydefect, finite-size charge corrections, 59 runs: 2 to 3 s each on 4 vCPUs, summing to 2.2 min.", "Its runs, timed or not, include those on the perfect crystal, and the semilocal search for the defect's structures."]}}